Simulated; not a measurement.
{"formula": "Cs3K2NpF9", "space_group": "P-3m1", "property": "relaxed structure and formation energy", "method": {"name": "r²SCAN+U (U = 1 eV on Np)", "program": "dft", "known_error": "On 18 oxides and halides of Np and Pu in our tests, each left out of the fit of its elements' energies, it missed measured formation enthalpies by 0.04 eV per atom on average, but, partly against estimated enthalpies, it put some halides 0.05 to 0.27 too low."}, "notes": ["A learned potential took the relaxation's first steps, and DFT finished it. No distortion of lower symmetry was looked for, except any that an order of spins or orbitals brings, so the crystal may be unstable against one.", "The values with spin–orbit coupling rest on a further run, with no atom moved and the spins started along c. All the others leave it out.", "The hull is built from a list of measured and predicted phases of these elements, in the same method. Most of those were relaxed by a learned potential and then loosely by DFT, which in a few left the potential's cell as it was.", "The energies of the metals with a U, and of O₂, F₂ and Cl₂, each have a shift that is fitted to measured formation enthalpies.", "In our tests on halides, partly against estimated enthalpies, the method favoured trivalent Np too much, by up to 0.25 eV per atom, which bears on the energy above the hull.", "A label such as Cs1 counts that element's sites, in the structure's order.", "The formation energy is relative to bcc Cs, bcc K, Np's fitted energy and F₂'s fitted energy.", "Our list of phases has no other structure of this formula, so none was compared.", "The moments on neptunium are the spins alone, without the orbital moment, which opposes the spin and is usually as large or larger. The real moments on neptunium, and their order, may be quite different, or they may vanish.", "Neptunium has no stable isotope, so this crystal is radioactive.", "The formation energy isn't corrected for spin–orbit coupling.", "In our tests on NpO₂ and PuO₂, the gap in r²SCAN+U was 0.9 to 1.4 eV too narrow (against the measured gaps in McCleskey et al., J. Appl. Phys. 113, 013515, 2013).", "With spin–orbit coupling a gap in r²SCAN+U is usually too narrow, so it needn't be nearer the real one than the gap without.", "r²SCAN+U can choose the wrong magnetic order, or give one to a crystal that really has none."], "caution": "Some of these results are doubtful; see the notes after them.", "structure": {"cell": {"a": 6.808, "c": 8.616}, "sites": [["Cs", "1a", 0, 0, 0], ["Cs", "2d", "1/3", "2/3", 0.2434], ["K", "2d", "1/3", "2/3", 0.8172], ["Np", "1b", 0, 0, 0.5], ["F", "3e", 0.5, 0, 0], ["F", "6i", 0.1471, 0.8529, 0.6509]], "relaxed_in": "r²SCAN+U (U = 1 eV on Np)", "before_relaxation": {"source": "a calculated one from the Alexandria database", "space_group": "P-3m1", "cell": {"a": 6.942, "c": 8.69}, "sites": [["Cs", "1a", 0, 0, 0], ["Cs", "2d", "1/3", "2/3", 0.2412], ["K", "2d", "1/3", "2/3", 0.8157], ["Np", "1b", 0, 0, 0.5], ["F", "3e", 0.5, 0, 0], ["F", "6i", 0.145, 0.855, 0.6488]]}}, "values": {"formation_energy_eV_per_atom": -3.303, "energy_above_hull_meV_per_atom": 35, "band_gap_eV": 2.97, "gap_is_direct": true, "least_direct_gap_eV": 2.97, "density_g_per_cm3": 4.25, "volume_Å3_per_atom": 23.06, "magnetic_order": "ferromagnetic", "kind_of_order_is_decided_in_this_method": false, "net_moment_μB_per_formula_unit": 3.0, "band_gap_with_spin_orbit_eV": 2.83, "dimensions_of_bonding": 3, "is_polar": false, "nearest_neighbours_Å": {"Np–F": 2.17, "K–F": 2.52, "Cs–F": 2.87}, "neighbours": {"Cs1": "12 F (6 at 3.40 and 6 at 3.47 Å) [CsF₁₂ cuboctahedron]", "Cs2": "9 F (3 at 2.87 and 6 at 3.53 Å) [3 more F at 4.14 Å]", "K": "6 F (3 at 2.52 and 3 at 2.62 Å) [KF₆ octahedron, angles 85 to 93°]", "Np": "6 F at 2.17 Å [NpF₆ octahedron]", "F1": "2 K at 2.52 Å (180° apart) and 4 Cs (2 at 2.87 and 2 at 3.40 Å)", "F2": "1 Np at 2.17 Å, 1 K at 2.62 Å and 3 Cs (1 at 3.47 and 2 at 3.53 Å)"}, "shortest_distances_of_other_pairs_Å": {"Cs–K": 3.67}, "lowest_mixture_of_other_formulas": [{"formula": "Cs3NpF7", "space_group": "Cm", "share_of_atoms": 0.733, "formation_energy_eV_per_atom": -3.484, "structure_is_from": "Alexandria"}, {"formula": "KF", "space_group": "Fm-3m", "share_of_atoms": 0.267, "formation_energy_eV_per_atom": -2.939, "structure_is_from": "the Materials Project"}], "energy_above_that_mixture_meV_per_atom": 35}, "notes_on_the_results": {"notes": ["The lowest orders that were compared lie within 1 meV per magnetic atom of each other, so in this method the crystal would order only below about 10 K, if at all, unless other pairs of spins couple more strongly.", "The magnetic order is undecided, since the lowest states are too close to rank with confidence.", "Occupations of the f shells' natural orbitals, out of 1 for each spin, with U = 1 eV on Np: Np, majority 1.00 × 3, 0.12 × 2, 0.11, 0.00 and minority 0.09 × 3, 0.03 × 3, 0.00. These 5f orbitals are found without spin–orbit coupling, which would mix them, so the real states are combinations of them.", "The electrons with a U may settle in several states, and this is the lowest that a search found in this cell.", "The band gap is direct, at L. Both edges of the gap belong to the majority spin. The valence bands are as high at M, to within 0.01 eV. The conduction bands are as low at A, to within 0.01 eV."]}, "run_times": {"relaxation_and_ground_state": ["The learned potential PET-OMat, first guess at the structure, which DFT may not use (15 atoms): 8 s on 4 vCPUs (AMD EPYC).", "r²SCAN+U single point, 7 runs (15 atoms): from 19 s to 37 s (both of those: 36 k-points, spin-polarised) on 4 vCPUs, summing to 2.8 min.", "r²SCAN+U single point, 5 runs (spin-polarised): from 15 s (30 atoms, 18 k-points, light settings) to 46 s (30 atoms, 72 k-points) on 16 vCPUs (Intel Xeon), summing to 2.3 min.", "r²SCAN+U search for the lowest filling of the orbitals, 2 runs (15 atoms, 9 k-points, spin-polarised, light settings): 9 to 66 s each on 4 vCPUs.", "r²SCAN+U relaxation (15 atoms, 36 k-points, spin-polarised, 6 steps): 22 s on 16 vCPUs (AMD EPYC).", "r²SCAN+U single point with band energies, 2 runs (15 atoms, 144 k-points, spin-polarised): 27 s (bands at 16 k-points) and 32 s (bands at 24 k-points) on 16 vCPUs (Intel Xeon).", "r²SCAN+U single point with band energies (15 atoms, 18 k-points, bands at 13 k-points, spin-polarised): 22 s on 4 vCPUs (AMD EPYC).", "r²SCAN+U+SOC single point with band energies, 2 runs (15 atoms, 18 k-points): 60 s (bands at 13 k-points) and 3.7 min (with a search for the band edges over many further k-points) on 16 vCPUs (Intel Xeon).", "Together these used 2.5 vCPU-hours."]}}